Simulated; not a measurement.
{"formula": "CsScVI6", "space_group": "P312", "property": "Bader charges", "method": {"name": "r²SCAN+U+rVV10 (U = 1 eV on V), with Bader's analysis of the density", "program": "our DFT code", "known_error": "In our tests on over 100 crystals, our DFT code's and VASP's mean charges of an element differed by 0.01 e in the median, and by about 0.3 e at most, in perchlorates, where our DFT code's match a calculation with all the electrons."}, "notes": ["A Bader charge is not an oxidation state: in a salt it's usually smaller, and in an alloy it also counts how the atoms share the space.", "Our own script averages the atoms' charges, and gives any maximum of the density on a bond between two like atoms of a non-metal or metalloid to those atoms.", "The values leave out spin–orbit coupling.", "The remaining notes are on the crystal's structure and ground state.", "In our tests on five chlorides and bromides, the gap in r²SCAN with a U was up to 1.5 eV too narrow.", "r²SCAN+U+rVV10 can choose the wrong magnetic order, or give one to a crystal that really has none."], "caution": "The crystal's structure or ground state is in some doubt; see the notes after the results.", "structure": {"cell": {"a": 7.33, "c": 8.716}, "sites": [["Cs", "1a", 0, 0, 0], ["Sc", "1d", "1/3", "2/3", 0.5], ["V", "1f", "2/3", "1/3", 0.5], ["I", "6l", 0.3605, 0.0022, 0.6891]], "relaxed_in": "r²SCAN+U+rVV10 (U = 1 eV on V)", "starting_structure": "a calculated one from the Alexandria database"}, "values": {"mean_charges_e": {"Cs": 0.85, "Sc": 1.82, "V": 1.24, "I": -0.65}, "mean_basin_volumes_Å3": {"Cs": 40.4, "Sc": 11.4, "V": 13.4, "I": 49.2}}, "ground_state": {"method": "r²SCAN+U+rVV10", "program": "our DFT code", "energy_above_hull_meV_per_atom": 65, "magnetic_order": "ferromagnetic", "kind_of_order_is_decided_in_this_method": false}, "notes_on_the_results": {"notes": ["The basins leave out 11% of the cell, where the density is under 0.001 electrons per bohr³.", "The remaining notes are on the crystal's structure and ground state.", "The magnetic order is undecided, since the lowest states are too close to rank with confidence. The spins lie 7.3 Å or more apart and hardly couple, so they would be paramagnetic at all but the lowest temperatures."]}, "run_times": {"this_property": ["Our DFT code, r²SCAN+U+rVV10 single point with Bader charges (9 atoms, 150 k-points, spin-polarised): 46 s on 16 vCPUs (Intel Xeon)."]}}